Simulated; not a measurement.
{"formula": "LiBa2NpO6", "space_group": "C2/m", "property": "orbital make-up of the electronic states", "method": {"name": "r²SCAN, with Löwdin's projections of the states", "program": "our DFT code", "known_error": "In our tests on 61 crystals, our DFT code and VASP agreed within 0.05 eV on a centre and 1 point on a share nine times in ten, but another choice of orbitals often changes a share by 10 to 60% of itself, and typically moves a centre by 0.1 eV, or by 0.3 for an early metal's d and 0.7 for a metal's p."}, "notes": ["Our DFT code projects the states on free atoms' orbitals, made orthogonal by Löwdin's method, and our own script averages over energy, so counts and shares are approximate.", "A shell's centre is the mean energy of the middle 80% of its filled states, over all its element's atoms, and its marks are the means around their 10% and 90% points. Its count includes its share of the bonds, so a formally empty shell has one too.", "What a shell has below the lowest energy that is counted, as in the 2s bands of N, O and F, is left out, so its count can be short.", "Energies are from the valence-band top, and states are counted down to −12 eV, or −17 for Ba 5p. A shell may have gaps between its marks, so its centre is a mean and needn't be a level. Weight in a distant band can pull a mark far out, and the centre too.", "In reality the 5f states of Np are much changed by spin–orbit coupling and by correlation, which are left out, so their figures are only a rough guide.", "The shares of the highest filled and the lowest empty state are means over any states that are degenerate with them. Those within 0.3 eV can differ, since a flatter band nearby can outweigh that state.", "The rest of the states lies in shells that aren't named, such as most elements' outer s, or in no orbital, as between the atoms. Most metals' empty p shells aren't projected on, so their neighbours' counts and shares take in part of that weight.", "The empty d shell of Ba is projected on for the shares, and not for the counts.", "The d shells of Ba and Np are wide enough to take in part of the neighbours' states, so their weight in the filled states can be too high.", "These states are calculated without spin–orbit coupling, which would split Ba 5p.", "The remaining notes are on the crystal's structure and ground state.", "Where empty 5f levels set the gap, that in r²SCAN can be far narrower than a hybrid functional's, and we haven't tested it against measurement.", "With spin–orbit coupling a gap in r²SCAN is usually too narrow, so it needn't be nearer the real one than the gap without."], "structure": {"cell": {"a": 10.261, "b": 5.919, "c": 5.943, "beta": 125.39}, "sites": [["Li", "2a", 0, 0, 0], ["Ba", "4i", 0.2505, 0, 0.7507], ["Np", "2d", 0, 0.5, 0.5], ["O", "4i", 0.2604, 0, 0.2869], ["O", "8j", 0.0134, 0.2603, 0.7525]], "relaxed_in": "r²SCAN", "starting_structure": "a calculated one from the Alexandria database"}, "values": {"filled_shells": {"Ba 5p": {"electrons_per_atom": 5.9, "centre_eV": -10.81, "lower_mark_eV": -11.0, "upper_mark_eV": -9.9}, "Np 6d": {"electrons_per_atom": 1.9, "centre_eV": -3.21, "lower_mark_eV": -6.5, "upper_mark_eV": -2.7}, "Np 5f": {"electrons_per_atom": 3.5, "centre_eV": -2.1, "lower_mark_eV": -2.7, "upper_mark_eV": -0.5}, "O 2p": {"electrons_per_atom": 4.8, "centre_eV": -1.97, "lower_mark_eV": -3.4, "upper_mark_eV": -0.4}}, "shares_within_0.3_eV_of_the_valence_band_top_percent": {"O 2p": 82, "Np 5f": 9, "Ba 5d": 1, "the rest": 8}, "shares_within_0.3_eV_of_the_conduction_band_bottom_percent": {"Np 5f": 99, "Ba 5d": 1}, "shares_of_the_highest_filled_state_percent": {"O 2p": 81, "Np 5f": 10, "Ba 5d": 1, "the rest": 8}, "shares_of_the_lowest_empty_state_percent": {"Np 5f": 100}}, "ground_state": {"method": "r²SCAN", "program": "our DFT code", "energy_above_hull_meV_per_atom": 0, "magnetic_order": "none"}, "notes_on_the_results": {"notes": ["The highest energy at which Ba 5p holds most of the states is −10.58 eV, and the next band begins 6.70 eV above that."]}, "run_times": {"this_property": ["Our DFT code, r²SCAN single point with density of states, 2 runs (10 atoms, 5×5×5 k-mesh, 12×12×12 k-mesh for the density of states): 19 to 30 s each on 16 vCPUs.", "Of these, the runs added for the analysis of the shells (methods run: r²SCAN) used 5.1 vCPU-minutes.", "Of these, the runs added for the analysis of the band edges (methods run: r²SCAN) used 8.0 vCPU-minutes.", "A calculation may also rest on runs that weren't added for it."]}}